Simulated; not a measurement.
{"formula": "La4Al6O15", "space_group": "C2/c", "property": "effective masses", "method": {"name": "r²SCAN without spin–orbit coupling or phonons, as the bare bands' conductivity masses, averaged over each edge's carriers at 300 K", "program": "The DFT code and BoltzTraP2 26.3.1", "known_error": "We have no test on bands as narrow as its holes', whose masses depend strongly on the functional, and whose real carriers often hop as small polarons, while in our tests the electrons' masses of 12 semiconductors were 8% off HSE06's."}, "notes": ["A carrier's mass is the harmonic mean over directions.", "The distance to the next band is the least at one k-point, among the states within 0.1 eV of the edge.", "Values are capped at 50 mₑ. A heavier mass is only rough, and the interpolation's noise can make it far too light.", "Coordinates of k are in the reciprocal axes of the conventional cell.", "The remaining notes are on the crystal's structure and ground state.", "The gap in r²SCAN is typically 20 to 30% too narrow, by our tests."], "values": {"electron_mass_mₑ": 0.63, "electron_masses_by_direction_mₑ": {"normal to the bc plane": 0.57, "along b": 0.6, "along c": 0.74}, "electron_density_of_states_mass_mₑ": 0.6, "effective_density_of_conduction_states_at_300_K_per_cm3": 1.2e+19, "conduction_bottom_at": "Γ", "distance_to_the_next_conduction_band_eV": 0.05, "hole_mass_mₑ": 13, "hole_masses_by_direction_mₑ": {"at 6° from [10−1]": 7.5, "at 21° from [101]": 13, "along b": "over 50"}, "hole_density_of_states_mass_mₑ": 14, "effective_density_of_valence_states_at_300_K_per_cm3": 1.4e+21, "valence_top_at": "zone-boundary point k = (0.5, 0.5, −0.5)", "distance_to_the_next_valence_band_eV": 0.0}, "structure": {"cell": {"a": 12.885, "b": 4.998, "c": 21.027, "beta": 93.51}, "sites": [["La", "8f", 0.1362, 0.2056, 0.3004], ["La", "8f", 0.1449, 0.2232, 0.1024], ["Al", "8f", 0.0789, 0.2603, 0.6948], ["Al", "8f", 0.0842, 0.2903, 0.9143], ["Al", "8f", 0.1626, 0.1845, 0.4748], ["O", "4e", 0, 0.8869, 0.25], ["O", "8f", 0.0313, 0.1568, 0.6192], ["O", "8f", 0.0726, 0.3928, 0.1977], ["O", "8f", 0.0792, 0.3591, 0.4206], ["O", "8f", 0.1182, 0.1404, 0.9879], ["O", "8f", 0.1792, 0.2029, 0.8614], ["O", "8f", 0.1989, 0.1041, 0.7071], ["O", "8f", 0.2065, 0.3128, 0.551]], "relaxed_in": "r²SCAN", "starting_structure": "a calculated one from the Materials Project"}, "ground_state": {"method": "r²SCAN", "program": "dft", "energy_above_hull_meV_per_atom": 113, "magnetic_order": "none"}, "notes_on_the_results": {"notes": ["Holes, whose edge lies at the zone-boundary point k = (0.5, 0.5, −0.5): 7.55 mₑ at 6° from [10−1], 12.6 at 21° from [101] and 71 along b, with a harmonic mean of 13.3. Their density-of-states mass, with all bands and valleys, is 14.4 mₑ. At the edge's own wavevector, the next band lies 0.08 eV lower. Among the states within 0.1 eV of the edge, that vertical distance falls to zero.", "The remaining notes are on the crystal's structure and ground state.", "The crystal's relaxation began in space group C2 with 50 atoms in the primitive cell, and ended within 0.03 Å of the higher symmetry of space group C2/c."]}, "run_times": {"this_property": ["r²SCAN single point with band energies, 6 runs (50 atoms, 15 k-points): from 21 s (bands at 28 k-points) to 3.0 min (bands at 320 k-points) on 16 vCPUs (AMD EPYC), summing to 9.0 min.", "BoltzTraP2, band interpolation and Boltzmann transport (50 atoms, 22 bands, 430 irreducible k-points): 16 s on 4 vCPUs (Intel Xeon).", "Together these used 2.4 vCPU-hours."]}}